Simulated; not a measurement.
{"formula": "NaV(SO4)2", "space_group": "R-3", "property": "magnetic ground state among collinear orders", "method": {"name": "r²SCAN+U (U = 1 eV on V)", "program": "dft", "known_error": "On oxides and halides with a U in our tests, it told rightly whether a magnet has a net moment or is an antiferromagnet in 158 of 184, missed measured ordered moments by 0.3 μB on average, and gave an order to 10 of 11 that really have none. Its competing phases and elements may have used any of our builds. Put on one zero, their energies agreed within 0.13 meV per atom in nine of ten, but about one magnetic run in fifty ended in another state."}, "notes": ["The moments are spins alone, and a site's is that within a sphere whose radius is about 0.4 of its atom's shortest bond.", "In our tests on oxides, the gap in r²SCAN with a U missed measured ones by 0.5 eV on average, and was about as often too wide as too narrow."], "caution": "Some of these results are doubtful; see the notes after them.", "structure": {"cell": {"a": 4.751, "c": 21.936}, "sites": [["Na", "3a", 0, 0, 0], ["V", "3b", 0, 0, 0.5], ["S", "6c", 0, 0, 0.2444], ["O", "6c", 0, 0, 0.3104], ["O", "18f", 0.0212, 0.3048, 0.2212]], "relaxed_in": "r²SCAN+U (U = 1 eV on V)", "starting_structure": "a calculated one from the Alexandria database"}, "values": {"magnetic_order": "ferromagnetic", "kind_of_order_is_decided_in_this_method": false, "net_moment_μB_per_formula_unit": 2.0, "magnetisation_T": 0.16, "site_moments_μB": {"V": 1.58}, "list_of_orders": [{"order": "parallel spins", "energy_meV_per_magnetic_atom": 0}, {"order": "spins opposed in none of the V–V pairs at 4.75 Å and all at 7.81 Å", "energy_meV_per_magnetic_atom": 0.0}, {"order": "spins opposed in 2/3 of the V–V pairs at 4.75 Å and 2/3 at 7.81 Å", "energy_meV_per_magnetic_atom": 0.6}, {"order": "spins opposed in 2/3 of the V–V pairs at 4.75 Å and 1/3 at 7.81 Å", "energy_meV_per_magnetic_atom": 0.6}]}, "ground_state": {"method": "r²SCAN+U", "program": "dft", "energy_above_hull_meV_per_atom": 18}, "notes_on_the_results": {"notes": ["By their coarse meshes of k-points, the list's energies can be several meV off.", "The lowest orders that were compared lie within 1 meV per magnetic atom of each other, so in this method the crystal would order only below about 10 K, if at all, unless other pairs of spins couple more strongly.", "The crystal lies 18 meV per atom above another structure of this formula, a measured one (COD 1559539) in space group C2/m.", "The magnetic order is undecided, since the lowest states are too close to rank with confidence. One of them has opposed spins and no net moment, and the values are for another.", "This is the lowest state found from five collinear starts. The list's distances and energies, per V, are from rougher runs with fewer k-points, on the structure relaxed from parallel spins. With the full k-points, and relaxed only where that promised a gain, the best other state lies within 0.1 meV per V of it. In the rougher runs, an opposed order at +0.6 meV per V has a gap in r²SCAN+U that is 0.15 eV wider than parallel spins'. The list leaves out the state without moments, which lies at +2121.", "The electrons with a U may settle in several states, and this is the lowest that a search found in this cell."]}}